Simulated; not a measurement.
{"formula": "Mg6AlSn", "space_group": "P4/mmm", "property": "Bader charges", "method": {"name": "r²SCAN, with Bader's analysis of the density", "program": "our DFT code", "known_error": "In our tests on over 100 crystals, our DFT code's and VASP's mean charges of an element differed by 0.01 e in the median, and by about 0.3 e at most, in perchlorates, where our DFT code's match a calculation with all the electrons."}, "notes": ["A Bader charge is not an oxidation state: in a salt it's usually smaller, and in an alloy it also counts how the atoms share the space.", "Our own script averages the atoms' charges, and gives any maximum of the density on a bond between two like atoms of a non-metal or metalloid to those atoms.", "Electrons between the atoms, as in an electride, count as an atom's unless the density has a maximum there.", "The values leave out spin–orbit coupling."], "caution": "The crystal's structure or ground state is in some doubt; see the notes after the results.", "values": {"mean_charges_e": {"Mg": 1.22, "Al": -3.95, "Sn": -3.35}, "mean_basin_volumes_Å3": {"Mg": 9.9, "Al": 57.0, "Sn": 55.6}}, "structure": {"cell": {"a": 4.409, "c": 8.838}, "sites": [["Mg", "1a", 0, 0, 0], ["Mg", "1b", 0, 0, 0.5], ["Mg", "4i", 0, 0.5, 0.2417], ["Al", "1c", 0.5, 0.5, 0], ["Sn", "1d", 0.5, 0.5, 0.5]], "relaxed_in": "r²SCAN", "starting_structure": "a calculated one from the Alexandria database"}, "ground_state": {"method": "r²SCAN", "program": "our DFT code", "energy_above_hull_meV_per_atom": 37, "magnetic_order": "none"}, "notes_on_the_results": {"notes": ["The remaining notes are on the crystal's structure and ground state.", "Learned potentials relaxed some other structures of this formula and put them higher, and DFT didn't calculate them, so one may still be lower."]}, "run_times": {"this_property": ["Our DFT code, r²SCAN single point with Bader charges (8 atoms, 512 k-points): 18 s on 4 vCPUs (AMD EPYC)."]}}